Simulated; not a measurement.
{"property": "charge levels of a point defect", "host": "monoclinic HfO₂", "formula": "HfO2", "space_group": "P2_1/c", "defect": "a vacancy of O", "symbol": "v_O", "method": "The defects' values and the gaps are calculated by DFT, and not measured. The main ones are the hybrid HSE06's, with PBE0's and r²SCAN's beside them where those were obtained. The program is the DFT code, a plane-wave PAW code, at 420 eV, with one mean-value k-point in each supercell. In every functional the cell is held at r²SCAN's lattice, and the host's sites and the distances between them are r²SCAN's. At each charge r²SCAN relaxed many starts in the small cell (sites, bonds made or broken, spins and random moves), and the best of those in the main cell. HSE06 then relaxed the best few at the charges that might be stable, with further starts where a carrier might settle on one atom. PBE0, whose gap is wider, relaxed HSE06's lowest states again. Charged cells have Kumagai and Oba's correction (Phys. Rev. B 89, 195205), by our own code, with the static permittivity. Band edges are the perfect crystal's in the same functional, a hybrid's from a coarse mesh plus r²SCAN's change to a fine one, and they aren't shifted to the measured gap. As a check of the size, r²SCAN's lowest structures were relaxed again in the large cell. There is no spin–orbit coupling, dispersion term or vibrational energy. Each run's spin is collinear and fixed. Open shells with no net spin were tried only on dangling bonds in a covalent crystal, or where some moments had turned over by themselves. Holes on separate anions were mostly tried only with parallel spins, so their net spin is undecided.", "known_error": "Against 60 measured levels of pairs, most of them in Si and none a deep one in an oxide, this method's HSE06 missed by 0.09 eV on average and by at most 0.42, so close levels or spins may be in the wrong order, and 14 of the 60 came out metastable or at or beyond a band's edge. Against 18 measured binding energies HSE06 missed by 0.21 eV on average and by at most 0.74, nearly always binding too strongly. Other functionals' values weren't checked against measurements. Levels in wide-gap oxides and nitrides are probably less sure, since they move with the share of exact exchange. The large cell moved about 95% of r²SCAN's levels and bindings by 0.09 eV or less, though it tends to move a layered host's further. Searching 61 defects again, with three times the random moves, found a lower state in HSE06 for 5 of them, by 0.2 to 0.5 eV, and at 7 of 183 stable charges.", "definitions": "Each charge has the lowest sites, shape and spin that were found for it, so a level may join states on unlike sites. Levels are thermodynamic. Stable charges, structures and unlabelled values are HSE06's. A level at or just beyond an edge is of a localised state, and may lie inside the real gap, above all where HSE06's is too narrow. Another functional's values are for the same charges, from its own valence band, and may lie outside its own gap. They're left out where no such state was obtained in it, or its lowest isn't counted. A state isn't counted if a carrier has over 30% of its weight spread on the far half of the atoms, so shallow, hydrogen-like levels are missing, and such a donor or acceptor shows as charged across the gap. Nor is one in which the host breaks down at an extreme charge, by joining its anions with more holes than the parts bring or by further atoms leaving their sites, though most that have a milder charge's shape do count, as do most pairs with v_O at +2. Such states weren't searched in full. A state's energy is its cell's less the perfect cell's, with its electrons exchanged at the valence band's top and no reservoir for its atoms. Its nearest atoms are in Å from its middle. An atom's moment is the spin in its share of the cell, which can be a neighbour's dangling bond's. A small v is a vacancy.", "notes_with_values_in_HSE06_unless_they_name_another_method": ["Some of these results are doubtful; see the notes after them."], "band_gap_eV": {"HSE06": 5.69, "PBE0": 6.45, "r2SCAN": 4.59}, "stable_charges_in_HSE06": [2, 1, 0, -1, -2], "charge_transition_levels": [{"transition": "(+2/+1)", "above_valence_band_eV": {"HSE06": 3.63, "PBE0": 4.01, "r2SCAN": 2.85, "r2SCAN_in_the_large_cell": 2.85}, "below_conduction_band_in_HSE06_eV": 2.05}, {"transition": "(+1/0)", "above_valence_band_eV": {"HSE06": 4.02, "PBE0": 4.4, "r2SCAN": 3.3, "r2SCAN_in_the_large_cell": 3.3}, "below_conduction_band_in_HSE06_eV": 1.67}, {"transition": "(0/-1)", "above_valence_band_eV": {"HSE06": 5.32, "PBE0": 5.72, "r2SCAN": 4.47, "r2SCAN_in_the_large_cell": 4.47}, "below_conduction_band_in_HSE06_eV": 0.37}, {"transition": "(-1/-2)", "above_valence_band_eV": {"HSE06": 5.64, "PBE0": 6.05, "r2SCAN": 4.76, "r2SCAN_in_the_large_cell": 4.76}, "below_conduction_band_in_HSE06_eV": 0.05}], "states": [{"method": "HSE06", "charge": 2, "stable_for_fermi_levels_eV": [0.0, 3.63], "net_spin_μB": 0, "structure": "A 3-fold site of O is empty.", "energy_eV": {"HSE06": 563.503}, "of_which_Kumagai_Oba_correction_eV": 0.262, "nearest_atoms": ["O 1.94 0.44 0.79", "Hf 1.30 1.68 -0.81", "Hf -1.94 -1.18 -0.31", "Hf 0.77 -0.75 2.05", "O -0.96 -1.65 1.48", "O 0.35 0.69 -2.39", "O -0.56 2.48 -0.89", "O -0.52 -2.44 -1.03", "O -0.42 0.83 2.56", "O 1.78 -2.19 0.73", "O -2.39 0.35 -1.67", "O -2.78 0.44 0.91"]}, {"method": "HSE06", "charge": 1, "stable_for_fermi_levels_eV": [3.63, 4.02], "net_spin_μB": 1, "structure": "A 3-fold site of O is empty. Its largest moments, in μB, are 0.25 on Hf, 0.18 on Hf and 0.18 on Hf.", "energy_eV": {"HSE06": 567.135}, "of_which_Kumagai_Oba_correction_eV": 0.039, "nearest_atoms": ["Hf 1.23 1.59 -0.75", "Hf -1.81 -1.12 -0.28", "Hf 0.75 -0.69 1.96", "O 2.14 0.47 0.87", "O -0.97 -1.70 1.56", "O 0.38 0.77 -2.49", "O -0.51 -2.50 -1.01", "O -0.42 0.85 2.57", "O -0.56 2.53 -0.93", "O 1.80 -2.19 0.70", "O -2.38 0.38 -1.67", "O -2.80 0.46 0.92"]}, {"method": "HSE06", "charge": 0, "stable_for_fermi_levels_eV": [4.02, 5.32], "net_spin_μB": 0, "structure": "A 4-fold site of O is empty.", "energy_eV": {"HSE06": 571.153}, "of_which_Kumagai_Oba_correction_eV": 0, "nearest_atoms": ["Hf 0.63 -1.47 1.41", "Hf -1.56 1.10 0.98", "Hf -1.15 -1.04 -1.62", "Hf 1.08 1.56 -1.20", "O -0.46 -2.46 -0.22", "O -2.30 0.47 -0.91", "O 0.42 0.07 -2.56", "O -0.43 0.08 2.58", "O -0.48 2.65 -0.22", "O 2.35 -0.38 1.69", "O 1.82 2.20 0.69", "O 2.78 0.45 -0.91"], "next_state_found": {"method": "HSE06", "higher_by_eV": {"HSE06": 0.09}, "net_spin_μB": 0, "structure": "A 3-fold site of O is empty."}}, {"method": "HSE06", "charge": -1, "stable_for_fermi_levels_eV": [5.32, 5.64], "net_spin_μB": 1, "structure": "A 4-fold site of O is empty. Its largest moments, in μB, are 0.24 on Hf, 0.20 on Hf and 0.10 on Hf.", "energy_eV": {"HSE06": 576.473}, "of_which_Kumagai_Oba_correction_eV": 0.145, "nearest_atoms": ["Hf -0.58 1.42 -1.36", "Hf 1.51 -1.03 -0.93", "Hf 1.13 1.05 1.56", "Hf -1.08 -1.54 1.20", "O 2.29 -0.50 0.95", "O -0.42 -0.06 2.56", "O 0.46 2.55 0.24", "O 0.42 -0.08 -2.60", "O 0.48 -2.68 0.23", "O -2.36 0.37 -1.69", "O -1.84 -2.22 -0.69", "O -2.80 -0.46 0.92"], "next_state_found": {"method": "HSE06", "higher_by_eV": {"HSE06": 0.22}, "net_spin_μB": 1, "structure": "A 3-fold site of O is empty. Its largest moments, in μB, are 0.38 on Hf."}}, {"method": "HSE06", "charge": -2, "stable_for_fermi_levels_eV": [5.64, 5.69], "net_spin_μB": 2, "structure": "A 4-fold site of O is empty. Its largest moments, in μB, are 0.36 on Hf, 0.30 on Hf, 0.29 on Hf, 0.17 on Hf and 0.13 on O.", "energy_eV": {"HSE06": 582.113}, "of_which_Kumagai_Oba_correction_eV": 0.448, "nearest_atoms": ["Hf -0.56 -1.41 -1.30", "Hf 1.51 1.05 -0.91", "Hf 1.07 -1.03 1.53", "Hf -1.05 1.50 1.17", "O 2.32 0.47 0.93", "O 0.42 0.09 -2.58", "O -0.47 0.07 2.62", "O 0.58 -2.63 0.21", "O 0.51 2.72 0.21", "O -2.36 -0.38 -1.67", "O -1.82 2.19 -0.70"], "next_state_found": {"method": "HSE06", "higher_by_eV": {"HSE06": 0.02}, "net_spin_μB": 0, "structure": "A 4-fold site of O is empty."}}, {"method": "HSE06", "charge": -3, "stable_for_fermi_levels_eV": null, "net_spin_μB": 1, "structure": "A 4-fold site of O is empty. Its largest moments, in μB, are 0.24 on Hf, 0.14 on Hf, 0.13 on Hf and 0.12 on Hf.", "energy_eV": {"HSE06": 587.897}, "of_which_Kumagai_Oba_correction_eV": 0.953}, {"method": "HSE06", "charge": -4, "stable_for_fermi_levels_eV": null, "net_spin_μB": 0, "structure": "A 4-fold site of O is empty.", "energy_eV": {"HSE06": 593.905}, "of_which_Kumagai_Oba_correction_eV": 1.615}, {"method": "HSE06", "charge": -5, "stable_for_fermi_levels_eV": null, "net_spin_μB": 1, "structure": "A 3-fold site of O is empty. Of the host's other atoms, these have drawn together: Hf–Hf from 4.02 to 3.27 Å and Hf–Hf from 3.91 to 3.02 Å. Of the host's other atoms, these have drawn apart: O–Hf from 2.16 to 2.95 Å. No atom near it has a moment of 0.1 μB.", "energy_eV": {"HSE06": 600.061}, "of_which_Kumagai_Oba_correction_eV": 2.176}, {"method": "HSE06", "charge": -6, "stable_for_fermi_levels_eV": null, "net_spin_μB": 0, "structure": "A 3-fold site of O is empty. Of the host's other atoms, these have drawn together: Hf–Hf from 4.02 to 3.21 Å and Hf–Hf from 3.91 to 3.03 Å. Of the host's other atoms, these have drawn apart: Hf–O from 2.25 to 2.96 Å and O–Hf from 2.16 to 2.97 Å.", "energy_eV": {"HSE06": 606.156}, "of_which_Kumagai_Oba_correction_eV": 3.054}], "search": {"charges_tried": [-6, -5, -4, -3, -2, -1, 0, 1, 2], "r2SCAN_relaxations_in_the_small_cell": 504, "r2SCAN_relaxations_in_the_main_cell": 30, "HSE06_relaxations": 15}, "host_crystal": {"lattice": "relaxed in r²SCAN", "primitive_cell_Å": ["5.1140 0.0000 -0.0063", "0.0000 5.1815 0.0000", "-0.8642 0.0000 5.2243"], "atoms_Å": ["Hf 0.8923 0.2168 1.5230", "Hf 3.3574 4.9648 3.6950", "Hf 3.7896 2.8075 1.0828", "Hf 0.4602 2.3740 4.1351", "O -0.1845 3.8465 2.7241", "O 4.4343 1.3350 2.4938", "O 4.0022 1.2557 5.1060", "O 0.2476 3.9258 0.1120", "O 1.6318 0.8613 3.4243", "O 2.6180 4.3202 1.7937", "O 2.1859 3.4521 4.4058", "O 2.0639 1.7294 0.8121"], "static_permittivity_in_r2SCAN_xx_yy_zz": [19.8, 18.3, 15.0], "supercells": {"small": {"atoms": 96, "nearest_image_Å": 10.6}, "main": {"atoms": 144, "nearest_image_Å": 12.4, "matrix": [[-1, 2, -1], [1, 2, 1], [2, -1, -1]], "k_point": [0.23, -0.23, -0.208]}, "large": {"atoms": 288, "nearest_image_Å": 15.9}}}, "notes_on_the_results": {"notes_with_values_in_HSE06_unless_they_name_another_method": ["v_O(-2) has another spin within 0.1 eV, so its spin is undecided.", "In HSE06 the host traps a hole by itself, 0.10 eV from the band's edge, so a further one that a defect holds no more than 0.05 eV deeper isn't counted."]}, "run_times": ["search of many r²SCAN relaxations, four at a time, in the small cell, 9 runs (95 atoms): 1,811 to 4,628 s each on 16 vCPUs (AMD EPYC).", "r²SCAN relaxation, in the main cell, 31 runs: 79 to 463 s each on 8 vCPUs (AMD EPYC).", "HSE06 band edges, in the primitive cell (12 atoms): 17 s on 32 vCPUs (AMD EPYC).", "r²SCAN band edges, in the primitive cell, 2 runs (12 atoms): 8 to 42 s each on 32 vCPUs (AMD EPYC).", "HSE06 relaxation, in the main cell, 16 runs: 7 to 23 s each on one H100.", "r²SCAN relaxation, in the large cell: 94 s on 32 vCPUs (AMD EPYC).", "r²SCAN relaxation, in the large cell, 7 runs: 6 to 18 s each on one H100.", "PBE0 relaxation, in the main cell, 8 runs: 6 to 16 s each on one H100.", "PBE0 band edges, in the primitive cell (12 atoms): 15 s on 32 vCPUs (AMD EPYC)."]}